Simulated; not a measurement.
{"formula": "Sr2Ni5Ga4", "space_group": "Fmmm", "property": "optical response and colour of a metal", "method": {"name": "r²SCAN", "program": "dft", "known_error": "In our tests on 21 metals, its reflectance near 633 nm missed the measured one by 4 percentage points in the median, but by 19 to 28 in copper, TiN and AuAl₂, and in an earlier test by 38 in VN."}, "notes": ["The spectrum is that of independent particles, without local fields or spin–orbit coupling. The free electrons' damping isn't calculated, but taken as 0.1 eV. The transitions between bands are smeared by 0.1 eV, and their lifetimes, which would smooth peaks and dips, are left out.", "A reflectance is a flat surface's at normal incidence, and the colour is that of its mirror reflection in daylight. They and ε are means over polarisations. The film is free-standing and has that mean ε, and the sunlight is AM1.5G. The sphere is far smaller than the wavelength, and a value for a range is a mean over photon energy.", "The lowest plasmon is taken as the first energy at which ε₁ rises through zero with an ε₂ under 2, or under 5 if that zero is sharp. The strongest peak of energy loss can lie far higher. Over 8 eV ε₁ often grazes zero, so the plasmon can be many eV wide, and another zero could have counted. Its energy hasn't been tested against measurement."], "structure": {"cell": {"a": 5.415, "b": 9.654, "c": 14.352}, "sites": [["Sr", "8i", 0, 0, 0.3642], ["Ni", "4a", 0, 0, 0], ["Ni", "8e", 0.25, 0.25, 0], ["Ni", "8f", 0.25, 0.25, 0.25], ["Ga", "16m", 0, 0.1653, 0.1267]], "relaxed_in": "r²SCAN", "starting_structure": "a calculated one from the Alexandria database"}, "values": {"unscreened_plasma_energy_of_free_electrons_eV": 3.15, "least_unscreened_plasma_energy_over_polarisations_eV": 2.21, "polarisation_of_plasmon_and_onset": "along c", "lowest_plasmon_eV": 12.91, "interband_onset_eV": null, "reflectance_percent": {"450 nm": 40, "550 nm": 51, "633 nm": 59, "650 nm": 60}, "permittivity_at_633_nm": {"ε1": -6.4, "ε2": 12}, "interband_ε2": {"0.5 eV": 94, "0.75 eV": 69, "1 eV": 32, "1.25 eV": 17, "1.5 eV": 15, "2 eV": 11, "3 eV": 9.4, "5 eV": 6.1}, "plasmonic_quality_−ε1/ε2_at_633_nm": 0.52, "colour_CIELAB": {"L*": 77, "a*": 3, "b*": 11, "C*": 12}, "sunlight_absorbed_by_an_opaque_piece_percent": 41, "daylight_through_a_10_nm_film_percent": 42, "width_of_hyperbolic_range_eV": 0.0, "absorption_of_a_small_sphere_in_water_um2_per_um3": {"400 to 700 nm": 23, "700 to 1350 nm": 5.6}, "mean_interband_ε2_from_800_to_2500_nm": 42}, "ground_state": {"method": "r²SCAN", "program": "dft", "energy_above_hull_meV_per_atom": 31, "magnetic_order": "none"}, "notes_on_the_results": {"notes": ["The free electrons' plasma energy is 3.15 eV (2.6 along a, 2.2 along b and 4.2 along c). The plasmon is given for light polarised along c, where the crystal conducts best. That polarisation's ε₁ first rises through zero at 3.05 eV, but with an ε₂ of 7.7 that is too damped to count as a plasmon. The lowest zero that is sharp, or has little loss, is the plasmon at 12.91 eV.", "Up to 8 eV, the mean ε₂ of the transitions between bands has a local peak of 10 at 3.2 eV. For light polarised along c, the ε₂ of the transitions between bands is already over 1 at 0.3 eV, the lowest energy that is looked at, so no onset is given. A clear window, in which it stays under 1 just above the plasmon, is looked for only where the plasmon lies under 5 eV.", "At 633 nm, by axis, ε is −4.5 + 17i along a, −1.5 + 10i along b and −13 + 9.8i along c. Depending on the polarisation, it reflects 57% along a, 46% along b and 75% along c, a contrast of 29 points.", "The absorption of a small sphere of it in water has no strong, clear peak between 0.5 and 5 eV, but rises to 70 μm² per μm³ by 5 eV. The sphere's plasmon needs ε₁ near −3.5 and a small ε₂.", "From 3.21 eV to 4.85 eV, ε₁ is negative for one polarisation and positive for another, and that is the widest of several such stretches. But to count as hyperbolic it has to be larger in size than ε₂ in both, and no such range is 0.05 eV wide. Within that stretch it comes nearest at 3.88 eV, where ε is −0.13 + 8.3i along a, 2.4 + 7.8i along b and −3.7 + 7.2i along c."]}, "run_times": {"this_property": ["r²SCAN single point with independent-particle optics (11 atoms, 324 k-points, 174 bands, k·p interpolation between the k-points): 4.3 min on 4 vCPUs (AMD EPYC)."]}}